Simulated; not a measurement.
{"formula": "CaMgPdGe2", "space_group": "I-4m2", "property": "optical response and colour of a metal", "method": {"name": "r²SCAN", "program": "dft", "known_error": "In our tests on 21 metals, its reflectance near 633 nm missed the measured one by 4 percentage points in the median, but by 19 to 28 in copper, TiN and AuAl₂, and in an earlier test by 38 in VN."}, "notes": ["The spectrum is that of independent particles, without local fields or spin–orbit coupling. The free electrons' damping isn't calculated, but taken as 0.1 eV. The transitions between bands are smeared by 0.1 eV, and their lifetimes, which would smooth peaks and dips, are left out.", "A reflectance is a flat surface's at normal incidence, and the colour is that of its mirror reflection in daylight. They and ε are means over polarisations. The film is free-standing and has that mean ε, and the sunlight is AM1.5G. The sphere is far smaller than the wavelength, and a value for a range is a mean over photon energy. The dip is the lowest clear local minimum from 390 to 750 nm, and its place is only rough.", "The lowest plasmon is taken as the first energy at which ε₁ rises through zero with an ε₂ under 2, or under 5 if that zero is sharp. The strongest peak of energy loss can lie far higher. Over 8 eV ε₁ often grazes zero, so the plasmon can be many eV wide, and another zero could have counted. Its energy hasn't been tested against measurement."], "structure": {"cell": {"a": 4.17, "c": 11.229}, "sites": [["Ca", "2a", 0, 0, 0], ["Mg", "2c", 0, 0.5, 0.25], ["Pd", "2d", 0, 0.5, 0.75], ["Ge", "4e", 0, 0, 0.392]], "relaxed_in": "r²SCAN", "starting_structure": "a calculated one from the Alexandria database"}, "values": {"unscreened_plasma_energy_of_free_electrons_eV": 4.41, "least_unscreened_plasma_energy_over_polarisations_eV": 4.09, "polarisation_of_plasmon_and_onset": "across c", "lowest_plasmon_eV": 14.42, "interband_onset_eV": null, "reflectance_percent": {"450 nm": 43, "550 nm": 43, "633 nm": 42, "650 nm": 42}, "permittivity_at_633_nm": {"ε1": 1.6, "ε2": 16}, "dip_in_reflectance": {"wavelength_nm": 740, "reflectance_percent": 39}, "interband_ε2": {"0.5 eV": 17, "0.75 eV": 30, "1 eV": 27, "1.25 eV": 15, "1.5 eV": 11, "2 eV": 15, "3 eV": 12, "5 eV": 8.2}, "colour_CIELAB": {"L*": 71, "a*": 1, "b*": -1, "C*": 1}, "sunlight_absorbed_by_an_opaque_piece_percent": 48, "daylight_through_a_10_nm_film_percent": 33, "width_of_hyperbolic_range_eV": 0.0, "absorption_of_a_small_sphere_in_water_um2_per_um3": {"400 to 700 nm": 16, "700 to 1350 nm": 10}, "mean_interband_ε2_from_800_to_2500_nm": 21}, "ground_state": {"method": "r²SCAN", "program": "dft", "energy_above_hull_meV_per_atom": 12, "magnetic_order": "none"}, "notes_on_the_results": {"notes": ["The free electrons' plasma energy is 4.41 eV (4.6 across c and 4.1 along c). The plasmon is given for light polarised across c, where the crystal conducts best. That polarisation's ε₁ first rises through zero at 1.62 eV, but with an ε₂ of 6.3 that is too damped to count as a plasmon. The lowest zero that is sharp, or has little loss, is the plasmon at 14.42 eV.", "Up to 8 eV, the mean ε₂ of the transitions between bands has local peaks of 30 at 0.8 eV, 16 at 1.9 eV, 13 at 2.9 eV and 9.9 at 3.9 eV. For light polarised across c, the ε₂ of the transitions between bands is already over 1 at 0.3 eV, the lowest energy that is looked at, so no onset is given. A clear window, in which it stays under 1 just above the plasmon, is looked for only where the plasmon lies under 5 eV.", "At 633 nm, by axis, ε is 3.1 + 8.0i across c and −1.3 + 32i along c. Depending on the polarisation, it reflects 33% across c and 62% along c, a contrast of 29 points.", "Between 0.5 and 5 eV, a small sphere of it in water absorbs with its most prominent peak at 1.52 eV, where its cross-section for each volume is 18 μm² per μm³ and ε is −2.4 + 6.5i for the polarisation that absorbs most. By 5 eV that cross-section has risen further, to 61. The sphere's plasmon needs ε₁ near −3.5 and a small ε₂.", "From 1.94 eV to 4.05 eV, ε₁ is negative for one polarisation and positive for another, and that is the widest of several such stretches. But to count as hyperbolic it has to be larger in size than ε₂ in both, and no such range is 0.05 eV wide. Within that stretch it comes nearest at 2.56 eV, where ε is 5.5 + 8.3i across c and −7.8 + 14i along c."]}, "run_times": {"this_property": ["r²SCAN single point with independent-particle optics (5 atoms, 800 k-points, 400-point k-mesh for the optics, 73 bands, k·p interpolation between the k-points): 56 s on 4 vCPUs (AMD EPYC)."]}}